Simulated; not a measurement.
{"formula": "BaHo2ZnO5", "space_group": "Pnma", "property": "band gap under pressure", "method": {"name": "r²SCAN, from cells of slightly less and more volume with the shape and atoms relaxed, at 0 K", "program": "our DFT code", "known_error": "In our tests of r²SCAN on nine mostly stiff crystals without moments, the gap's dE/d ln V was on average 1.0 eV from the measured one and its dE/dP 7 meV per GPa, though a soft crystal's error per GPa can be many times that; none of those tests used our PAW files with 4f in the core."}, "notes": ["The remaining notes are on the crystal's structure and ground state.", "Ho is calculated as trivalent, with its 4f electrons held in the core, so their moment and levels are left out. Its PAW file is pslibrary's, regenerated with an added f projector that was set by agreement with VASP.", "The gap in r²SCAN is usually too narrow, but the 4f levels that are left out, above all Pr's and Tb's, can really lie inside a wide gap, and make the real one narrower still."], "caution": "Some of these results are doubtful; see the notes after them.", "structure": {"cell": {"a": 12.267, "b": 5.682, "c": 7.028}, "sites": [["Ba", "4c", 0.1005, 0.25, 0.0775], ["Ho", "4c", 0.2079, 0.25, 0.6205], ["Ho", "4c", 0.4255, 0.25, 0.9006], ["Zn", "4c", 0.3492, 0.25, 0.309], ["O", "4c", 0.3988, 0.25, 0.5758], ["O", "8d", 0.0658, 0.5021, 0.6651], ["O", "8d", 0.2247, 0.0008, 0.3594]], "relaxed_in": "r²SCAN", "starting_structure": "a measured one from the Crystallography Open Database"}, "values": {"gap_slope_with_pressure_meV_per_GPa": null, "gap_slope_with_log_volume_eV": null, "least_direct_gap_slope_with_log_volume_eV": null, "hydrostatic_bulk_modulus_GPa": 143}, "ground_state": {"method": "r²SCAN", "program": "our DFT code", "energy_above_hull_meV_per_atom": 0, "band_gap_eV": 3.64, "magnetic_order_without_4f_moments": "none"}, "notes_on_the_results": {"notes": ["With 2% less and more volume (steps of 0.02 in ln V), and the shape and atoms relaxed, the pressure changes by +2.99 and −2.74 GPa, which is a bulk modulus of 143 GPa. Each 1% of volume changes a by 0.31%, b by 0.29% and c by 0.40%.", "The r²SCAN gap changes by +3 meV when squeezed and by −15 meV when stretched. Those make no single slope. The squeezed side alone gives a dE/d ln V of −0.15 eV and the stretched side −0.76, and neither counts as a result.", "The least direct gap changes by +3 meV when squeezed and by −15 meV when stretched. Those make no single slope. The squeezed side alone gives a dE/d ln V of −0.15 eV and the stretched side −0.76, and neither counts as a result."]}, "run_times": {"this_property": ["Our DFT code, r²SCAN relaxation in a fixed cell, 6 runs (36 atoms, 80 k-points): from 33 s (3 steps) to 48 s (5 steps) on 16 vCPUs (AMD EPYC), summing to 4.1 min.", "Our DFT code, r²SCAN single point with band energies, 3 runs (36 atoms, 24 k-points): from 18 s to 19 s (both of those: bands at 25 k-points) on 16 vCPUs (AMD EPYC), summing to 56 s.", "Together these used 80 vCPU-minutes."]}}